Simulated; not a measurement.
{"property": "XPS core-level shifts at a defect", "host": "β-Ga₂O₃", "formula": "Ga2O3", "space_group": "C2/m", "defect": "C on a site of O next to S on a site of O", "symbol": "C_O–S_O(0)", "charge": 0, "series": ["Core-level shifts of C in β-Ga₂O₃", "Core-level shifts of S in β-Ga₂O₃", "Core-level shifts of the host's atoms around a guest on a site of O next to S on a site of O in β-Ga₂O₃"], "method": "Every value is calculated by DFT, and not measured, in the plane-wave PAW program VASP 6.6.1. The cell has 170 sites, on a lattice from r²SCAN in our DFT code, with one mean-value k-point, a cutoff of 410 eV, a finer grid for the density than usual and the PAW files C, Ga_d_GW, O and S_GW. The start is the lowest state of this charge in an earlier search of many sites, shapes and spins, in r²SCAN and HSE06. Its relaxation is in the meta-GGA r²SCAN, as a closed shell. That state's bonds, charges and core levels are used to choose at most three atoms, within 5.5 Å of the defect. On that structure, r²SCAN, the screened hybrid HSE06 and the GGA PBEsol give each one's binding energy as the difference of two total energies (ΔSCF), without and with a whole core hole. Its electron leaves the cell, the valence electrons relax, and the atoms and the other core electrons are held. The hole has no spin, and there is no spin–orbit coupling. Such an energy holds a constant of the PAW file, so only its shift is given, from a reference in the same supercell. Our own code aligns each cell with the perfect one by its far atoms' core levels, and takes out the potential of a charged defect's images, as Kumagai and Oba's point charges (Phys. Rev. B 89, 195205) in the crystal's calculated static permittivity. Bader charges are from critic2, with the smooth valence density summed in the whole density's basins, so they can differ from all-electron ones. The warm-ups start from neutral atoms' density, which in a charged cell draws a harmless warning from VASP's mixer (BRMIX).", "definitions": "A positive shift is to a higher binding energy. It's that between two peaks of one sample, with one Fermi level, in the limit of few defects. A defect that moves the Fermi level also moves all the peaks together, which isn't counted. A charged defect's own potential is counted, with no screening by free carriers or by a nearby defect of the other sign. The initial-state part is from the Kohn–Sham core level in the ground state, and the screening part is the rest, which is negative where the electrons screen the hole better than at the reference. The final state is the one that an SCF with a closed shell reached, and there are no satellites, widths or intensities. Few atoms lie beside a dilute defect, so a shift doesn't show that its peak could be seen. A small v is a vacancy.", "lab_check": "This method missed its lab check, whose mark was a mean miss of 25%. On 36 shifts of a host's atom with one or two known bonds changed, r²SCAN's mean miss was 0.63 eV, or 56% of the measured shifts' mean size (59% in HSE06 and 52% in PBEsol). Of the 34 that were measured at 0.3 eV or more, it gave 33 the right sign and 1 almost no shift, but it gave the smaller shift of Si–H in silicon the wrong sign. All are lines of O, C, Si, Ge or As, so no metal's line was checked, and none was measured at a lone defect in a bulk crystal. They are of the same bond at a surface, at an interface or in a film, where its strain, screening and charge differ. Our shift was too large in 13 of the 14 where our defect was charged (mostly O–H), and too small in 15 of the 22 where it was neutral. On 6 shifts between two forms of a guest, mostly in heavily doped or implanted samples, r²SCAN's mean miss was 2.55 eV (89%), with every sign right. Most of that miss is from two shifts in SiO₂ between forms of opposite charge, which it made about 2.5 times too large.", "known_error": "In our tests in r²SCAN, a cell about twice as large moved 35 shifts at 16 charged defects by a mean 0.02 eV (1.5% of their mean size) and at most 0.08, and 12 shifts at 6 neutral ones by a mean 0.04 eV (6%) and at most 0.15, at a deep defect in silicon. A cutoff of 600 eV with harder PAW files for the light elements moved 20 shifts by a mean 0.01 eV (0.7%). Like atoms' core levels in the perfect cells differ by up to 0.04 eV, and mostly by under 0.01, so a shift of under 0.1 eV means little. Searching 61 defects again, with three times the random moves, found a lower state at 7 of their 183 stable charges (4%).", "notes": ["In our tests on a few gas molecules, the frozen core of this PAW file for S made S 2p shifts about 6% larger than all-electron ΔSCF's in PySCF."], "lines": [{"line": "C 1s", "atom": "C1", "which": "the defect's own C", "neighbours_in_r²SCAN": "1 S at 1.78 Å and 3 Ga at 1.93 to 1.98 Å", "Bader_charge_in_r²SCAN_e": -1.11, "against": "the line of C_i(+4) in the same crystal", "note": "With the hole in the reference the lowest empty level lies only 0.03 eV in r²SCAN above the highest filled one, at this k-point, and the far atoms feel only part of the charge that they do of a hole in the perfect crystal (50% in r²SCAN). So some charge may have fallen towards that hole, or another final state may lie close by, and this shift is less sure.", "shift_eV": {"r²SCAN": -8.96, "HSE06": -9.44}, "no_value": {"PBEsol": "Its reference gave no value. With the core hole, the far atoms feel about half of the usual charge or less, by a rough test of ours. So unless a filled defect level is only polarised, the valence band may have given the defect much of an electron, leaving a hole spread over the cell, whose energy this cell can't give."}, "agreement_between_methods": "The two methods agree on the sign. They span 0.48 eV, or 5% of their mean size.", "parts_in_r²SCAN_eV": {"initial_state": -7.96, "screening": -1.0}, "alignment_and_images_included_in_r²SCAN_eV": -1.12, "reference_sites_in_r²SCAN": [{"neighbours": "3 O at 1.29 to 1.30 Å", "Bader_charge_e": 2.3}]}, {"line": "S 2p", "atom": "S2", "which": "the defect's own S", "neighbours_in_r²SCAN": "1 C at 1.78 Å and 3 Ga at 2.23 to 2.29 Å", "Bader_charge_in_r²SCAN_e": -0.56, "against": "the line of S_O(0) in the same crystal", "shift_eV": {"r²SCAN": 1.87, "HSE06": 1.9, "PBEsol": 1.77}, "agreement_between_methods": "The three methods agree on the sign. They span 0.13 eV, or 7% of their mean size.", "parts_in_r²SCAN_eV": {"initial_state": 1.87, "screening": 0.0}, "alignment_and_images_included_in_r²SCAN_eV": 0.02, "reference_sites_in_r²SCAN": [{"neighbours": "3 Ga at 2.18 to 2.28 Å", "Bader_charge_e": -0.97}]}, {"line": "Ga 2p", "atom": "Ga5", "which": "the Ga whose bonds the defect changes most, or one of several such, which is on or near a site of its own, 2.0 Å from the nearest part of the defect", "neighbours_in_r²SCAN": "5 O at 1.95 to 2.26 Å and 1 C at 1.98 Å", "Bader_charge_in_r²SCAN_e": 1.81, "against": "the line of Ga on the same kind of site in the perfect crystal", "shift_eV": {"r²SCAN": -0.35, "HSE06": -0.39, "PBEsol": -0.34}, "shift_from_the_mean_line_of_all_its_sites_eV": {"r²SCAN": -0.4, "HSE06": -0.43, "PBEsol": -0.4}, "agreement_between_methods": "The three methods agree on the sign. They span 0.05 eV, or 14% of their mean size.", "parts_in_r²SCAN_eV": {"initial_state": -0.08, "screening": -0.27}, "alignment_and_images_included_in_r²SCAN_eV": 0.09, "reference_sites_in_r²SCAN": [{"share": 0.5, "neighbours": "4 O at 1.84 to 1.87 Å", "Bader_charge_e": 1.91, "shift_from_the_mean_eV": 0.04}, {"is_this_atom's": true, "share": 0.5, "neighbours": "6 O at 1.94 to 2.08 Å", "Bader_charge_e": 2.0, "shift_from_the_mean_eV": -0.04}]}], "structure_in_r²SCAN": {"shape": "One C lies 0.46 Å from a 3-fold site of O, with 1 S at 1.78 Å and 3 Ga at 1.93 to 1.98 Å. One S lies 0.58 Å from a 3-fold site of O, with 1 C at 1.78 Å, 3 Ga at 2.23 to 2.29 Å and 2 O at 2.82 Å. Those two atoms are 1.78 Å apart. The site of O that holds C is of kind 2 of 3, which has 3 Ga at 1.84 to 1.94 Å in the perfect crystal. The site of O that holds S is of kind 2 of 3, which has 3 Ga at 1.84 to 1.94 Å in the perfect crystal.", "largest_force_eV_per_Å": 0.03, "triplet_above_the_closed_shell_at_this_structure_and_k_point_eV": 3.26, "nearest_and_most_shifted_atoms": {"columns": "atom, x, y and z (Å from the defect's middle), Bader charge (e), and initial-state shift (eV; C 1s, Ga 2p, O 1s and S 2p) from its own site in the perfect crystal, or for one of the defect's own atoms from its reference", "rows": ["C1 -0.213 0.000 0.865 -1.11 -7.96", "S2 0.213 0.000 -0.865 -0.56 +1.87", "Ga3 0.736 1.530 1.570 +1.72 -0.28", "Ga4 0.741 -1.527 1.573 +1.72 -0.27", "Ga5 -2.180 0.005 1.053 +1.81 -0.08", "Ga6 -0.842 1.743 -1.764 +1.78 +0.40", "Ga7 -0.841 -1.743 -1.769 +1.78 +0.40", "Ga8 2.491 0.000 -1.125 +1.88 +0.41", "O9 2.183 1.625 0.326 -1.31 -0.28", "O10 2.184 -1.626 0.326 -1.31 -0.28", "O11 -2.105 -1.694 -0.442 -1.30 -0.29", "O12 -2.107 1.700 -0.439 -1.30 -0.28", "O13 -2.573 -1.548 2.166 -1.30 -0.03", "O14 -2.572 1.557 2.163 -1.30 -0.04", "O15 -0.256 -3.082 1.323 -1.30 -0.20", "O16 -0.258 3.086 1.321 -1.30 -0.21"]}, "references": {"C_i(+4)": "One C lies between the sites, with 3 O at 1.29 to 1.30 Å. Of the host's other atoms, these have drawn apart: Ga–O from 1.94 to 2.81 Å and Ga–O from 1.94 to 2.80 Å.", "S_O(0)": "One S lies 0.43 Å from a 3-fold site of O, with 3 Ga at 2.18 to 2.28 Å. The site of O that holds S is of kind 3 of 3, which has 3 Ga at 1.84 to 1.94 Å in the perfect crystal."}, "primitive_cell_Å": ["0.0000 3.0398 0.0000", "-1.3888 0.0000 5.6410", "6.1283 -1.5199 0.0022"], "supercell_matrix": [[-2, -2, -1], [-4, 1, 0], [1, -1, -2]], "nearest_image_Å": 12.6}, "run_times": ["r²SCAN relaxation in VASP, with core levels and a triplet's single point, 3 runs (170 to 171 atoms): 1,319 to 2,735 s each on 16 vCPUs (AMD EPYC, Intel Xeon).", "r²SCAN relaxation of the perfect cell in VASP, with core levels (170 atoms): 1,010 s on 16 vCPUs (AMD EPYC).", "r²SCAN single point in VASP, and its Bader charges in critic2, 4 runs (170 to 171 atoms): 604 to 781 s each on 16 vCPUs (AMD EPYC).", "r²SCAN single points without a core hole and with each, in VASP, from a semilocal warm-up, 5 runs (170 to 171 atoms): 945 to 2,211 s each on 16 vCPUs (AMD EPYC, Intel Xeon).", "HSE06 single point without a core hole, in VASP, from a semilocal warm-up, 4 runs (170 to 171 atoms): 1,818 to 3,185 s each on 16 vCPUs (AMD EPYC, Intel Xeon).", "HSE06 single point with a core hole, in VASP, from a semilocal warm-up, 10 runs (170 to 171 atoms): 2,048 to 4,410 s each on 16 vCPUs (AMD EPYC, Intel Xeon).", "PBEsol single points without a core hole and with each, in VASP, from a semilocal warm-up, 5 runs (170 to 171 atoms): 679 to 1,100 s each on 16 vCPUs (AMD EPYC, Intel Xeon).", "PBEsol single point without a core hole, in VASP, from a semilocal warm-up (170 atoms): 371 s on 16 vCPUs (AMD EPYC)."]}